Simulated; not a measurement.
{"formula": "Bi2Te3", "space_group": "R-3c", "property": "refractive index and optical absorption", "method": {"name": "r²SCAN+rVV10 by independent particles, moved to HSE06's gap, without excitons, local fields, phonons or spin–orbit coupling", "program": "dft", "known_error": "In our test on PbTe, whose gap spin–orbit coupling nearly closes, this method falsely made it a solar cell of 28% efficiency."}, "notes": ["If p, d or f levels of Bi and Te form a band edge, spin–orbit coupling mixes them, which can brighten a weak or forbidden transition, though not one that parity forbids.", "The onsets share the error of HSE06's gap. In our tests on 56 compounds of Tl, Pb or Bi, HSE06 without spin–orbit coupling missed the measured gap by 0.5 eV on average, and was usually too wide.", "Coordinates of k are in the reciprocal axes of the conventional cell.", "The remaining notes are on the crystal's structure and ground state.", "The ground state's two gaps alone don't show whether spin–orbit coupling has inverted the bands.", "Without spin–orbit coupling, the gap in r²SCAN+rVV10 of a compound of Pb, Bi or Po can be far wider than the real one, as it is in PbTe and Bi₂Te₃.", "With spin–orbit coupling a gap in r²SCAN+rVV10 is usually too narrow, unless the bands are inverted, so it needn't be nearer the real one than the gap without."], "caution": "Some of these results are doubtful; see the notes after them.", "structure": {"cell": {"a": 7.856, "c": 21.165}, "sites": [["Bi", "12c", 0, 0, 0.1538], ["Te", "18e", 0.3039, 0, 0.25]], "relaxed_in": "r²SCAN+rVV10", "starting_structure": "a calculated one from the Alexandria database"}, "values": {"refractive_index_at_long_wavelengths": 4.6, "electronic_permittivity": 21.1, "refractive_index_at_589_nm": 5.12, "refractive_index_at_589_nm_by_polarisation": {"across c": 5.09, "along c": 5.18}, "birefringence_at_long_wavelengths": 0.08, "birefringence_at_589_nm": 0.086, "abbe_number": null, "onset_of_direct_absorption_at_1_per_μm_eV": 1.15, "onset_above_band_gap_eV": 0.33, "onset_of_direct_absorption_at_10_per_μm_eV": 1.54, "direct_absorption_at_589_nm_per_μm": 88, "efficiency_of_an_ideal_solar_cell_0.5_μm_thick_by_direct_absorption_percent": 20.6}, "measured": ["Measured on Bi2Te3 (phase not stated): electronic permittivity 85 (in the basal plane, 15 K, infrared reflectance).", "Measured on Bi2Te3 (R-3m): electronic permittivity 85 (in the basal plane).", "Measured on Bi2Te3 (R-3m): electronic permittivity 50 (single crystal, along c, infrared optics).", "Measured on Bi2Te3 (R-3m): refractive index 9.2.", "Measured on Bi2Te3 (phase not stated): refractive index 9.2 (single crystal, in the basal plane, over 8-14 um wavelength).", "Measured on Bi2Te3 (R-3m): refractive index 9 (at 15000 nm).", "Measured on Bi2Te3 (phase not stated): refractive index 9.2 (mean over infrared transmission region)."], "ground_state": {"method": "r²SCAN+rVV10", "program": "dft", "energy_above_hull_meV_per_atom": 110, "magnetic_order": "none"}, "notes_on_the_results": {"notes": ["Spin–orbit coupling takes much of HSE06's gap, so this spectrum, which lacks it, may be far from the real one.", "Every transition is moved up by 0.23 eV, which makes the least direct gap 1.08 eV, as in HSE06. The band gap in HSE06 is 0.82 eV, and without phonons nothing is absorbed between the two.", "The transition across r²SCAN+rVV10's least direct gap, at a point near k = (0.14, 0.14, 0), is weak: its Kane energy 2|p|²/m is 0.09 eV, as a mean over polarisations (0.14 across c and 0.00 along c). The first transition at that point whose mean Kane energy is 1 eV or more lies 0.51 eV higher.", "Up to 8 eV, the mean ε₂, smoothed by 0.1 eV, has a peak of 47 at 2.0 eV.", "Light of 589 nm lies above the direct gap, so the index there is the real part of a complex one, which we haven't tested and which can change fast with the wavelength. The mean index doesn't rise from 656 nm to 486, where it is 6.91 and 3.97, so it has no Abbe number.", "Sunlight (AM1.5G) offers 53.2 mA/cm² above the band gap of 0.82 eV, of which a film 500 nm thick on a mirror, with no reflection at its front, absorbs 42.3 by direct transitions. With only the radiative loss of a perfect absorber with that gap, a film's efficiency would be 20.6%.", "Spin–orbit coupling, which is left out, narrows the least direct gap by 0.70 eV, and may move the onsets by as much. A solar cell's efficiency could be far from this one.", "Spin–orbit coupling may invert these bands, which would make this spectrum's edge false.", "The remaining notes are on the crystal's structure and ground state.", "The crystal lies 110 meV per atom above another structure of this formula, a measured one (COD 9012064) in space group R-3m."]}, "run_times": {"this_property": ["HSE06 single point with band energies (10 atoms, 50 k-points, bands at 6 k-points): 42 s on 16 vCPUs (AMD EPYC).", "r²SCAN+rVV10 single point with independent-particle optics (10 atoms, 108 k-points, 142 bands, k·p interpolation between the k-points): 50 s on 4 vCPUs (AMD EPYC).", "r²SCAN+rVV10 single point with independent-particle optics (10 atoms, 108 k-points, 1 k-point for the optics, 18 empty bands): 49 s on 4 vCPUs (Intel Xeon).", "Together these used 18 vCPU-minutes."]}}